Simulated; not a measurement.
{"formula": "LaPdBi", "space_group": "P6_3mc", "property": "Bader charges", "method": {"name": "r²SCAN+rVV10, with Bader's analysis of the density", "program": "our DFT code", "known_error": "In our tests on over 100 crystals, our DFT code's and VASP's mean charges of an element differed by 0.01 e in the median, and by about 0.3 e at most, in perchlorates, where our DFT code's match a calculation with all the electrons."}, "notes": ["A Bader charge is not an oxidation state: in a salt it's usually smaller, and in an alloy it also counts how the atoms share the space.", "Our own script averages the atoms' charges, and gives any maximum of the density on a bond between two like atoms of a non-metal or metalloid to those atoms.", "Electrons between the atoms, as in an electride, count as an atom's unless the density has a maximum there.", "The values leave out spin–orbit coupling."], "structure": {"cell": {"a": 4.741, "c": 8.004}, "sites": [["La", "2a", 0, 0, 0], ["Pd", "2b", "1/3", "2/3", 0.1846], ["Bi", "2b", "1/3", "2/3", 0.7687]], "relaxed_in": "r²SCAN+rVV10", "starting_structure": "a calculated one from the Alexandria database"}, "values": {"mean_charges_e": {"La": 1.53, "Pd": -0.83, "Bi": -0.7}, "mean_basin_volumes_Å3": {"La": 22.8, "Pd": 24.0, "Bi": 31.2}}, "ground_state": {"method": "r²SCAN+rVV10", "program": "our DFT code", "energy_above_hull_meV_per_atom": 44, "magnetic_order": "none"}, "notes_on_the_results": {"notes": ["The remaining notes are on the crystal's structure and ground state.", "The crystal lies 44 meV per atom above another structure of this formula, one from the Materials Project in space group F-43m."]}, "run_times": {"this_property": ["Our DFT code, r²SCAN+rVV10 single point with Bader charges (6 atoms, 726 k-points): 35 s on 4 vCPUs (Intel Xeon)."]}}